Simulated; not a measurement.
{"formula": "LaRh2Zn2B", "space_group": "P4/mmm", "property": "relaxed structure and formation energy", "method": {"name": "r²SCAN", "program": "dft", "known_error": "On alloys and other crystals with few anions or none in our tests, it missed measured formation enthalpies by 0.05 eV per atom and volumes by 1.5% on average. Its competing phases and elements may have used any of our builds. Put on one zero, their energies agreed within 0.13 meV per atom in nine of ten, but about one magnetic run in fifty ended in another state."}, "notes": ["A learned potential took the relaxation's first steps, and DFT finished it. No distortion of lower symmetry was looked for, except any that an order of spins or orbitals brings, so the crystal may be unstable against one.", "The hull is built from a list of measured and predicted phases of these elements, in the same method. Most of those were relaxed by a learned potential and then loosely by DFT, which in a few left the potential's cell as it was.", "In our tests the cohesive energies of 22 transition metals missed by 0.4 eV per atom on average, and a compound carries its elements' errors in proportion.", "The states at the Fermi level are averaged over about 0.1 eV.", "Our list of phases has no other structure of this formula, so none was compared."], "values": {"formation_energy_eV_per_atom": -0.625, "energy_above_hull_meV_per_atom": 50, "cohesive_energy_eV_per_atom": 4.62, "band_gap_eV": 0.0, "states_at_fermi_level_per_eV_per_atom": 0.25, "unenhanced_sommerfeld_coefficient_mJ_per_K2_per_mol_of_atoms": 0.58, "density_g_per_cm3": 8.21, "volume_Å3_per_atom": 16.39, "magnetic_order": "none", "dimensions_of_bonding": 3, "is_polar": false, "nearest_neighbours_Å": {"Rh–B": 2.07, "Rh–Zn": 2.6, "La–B": 2.88}, "neighbours": {"La": "2 B at 2.88 Å (180° apart), 8 Zn at 3.20 Å and 8 Rh at 3.54 Å", "Rh": "2 B at 2.07 Å (180° apart), 4 Zn at 2.60 Å, 4 Rh at 2.92 Å and 4 La at 3.54 Å", "Zn": "4 Rh at 2.60 Å, 1 Zn at 2.61 Å and 4 La at 3.20 Å [1 more Zn at 3.15 Å]", "B": "4 Rh at 2.07 Å and 2 La at 2.88 Å [BRh₄La₂ octahedron]"}, "lowest_mixture_of_other_formulas": [{"formula": "LaRh2Zn3", "space_group": "P6/mmm", "share_of_atoms": 0.667, "formation_energy_eV_per_atom": -0.65, "structure_is_from": "our own calculations"}, {"formula": "La2Rh5B4", "space_group": "Fmmm", "share_of_atoms": 0.191, "formation_energy_eV_per_atom": -0.762, "structure_is_from": "the Materials Project"}, {"formula": "La2RhB10", "space_group": "Pbam", "share_of_atoms": 0.113, "formation_energy_eV_per_atom": -0.66, "structure_is_by_analogy": true}, {"formula": "La2Rh9B6", "space_group": "P6/mmm", "share_of_atoms": 0.029, "formation_energy_eV_per_atom": -0.709, "structure_is_from": "the Materials Project"}], "energy_above_that_mixture_meV_per_atom": 50}, "structure": {"cell": {"a": 4.133, "c": 5.755}, "sites": [["La", "1a", 0, 0, 0], ["Rh", "2e", 0, 0.5, 0.5], ["Zn", "2h", 0.5, 0.5, 0.2267], ["B", "1b", 0, 0, 0.5]], "relaxed_in": "r²SCAN", "before_relaxation": {"source": "a calculated one from the Alexandria database", "space_group": "P4/mmm", "cell": {"a": 4.165, "c": 5.774}, "sites": [["La", "1a", 0, 0, 0], ["Rh", "2e", 0, 0.5, 0.5], ["Zn", "2h", 0.5, 0.5, 0.2238], ["B", "1b", 0, 0, 0.5]]}}, "notes_on_the_results": {"notes": ["The formation energy is relative to double hcp La, fcc Rh, hcp Zn and α-rhombohedral B.", "No lower state came from starting with parallel or opposed spins.", "Its electrons could fill whole bands, but these overlap the next by at least 1.35 eV."]}, "run_times": {"relaxation_and_ground_state": ["The learned potential PET-MAD, first guess at the structure, which DFT may not use (6 atoms): 16 s on 4 vCPUs (AMD EPYC).", "r²SCAN single point, 13 runs: from 6 s (6 atoms, 400 k-points, light settings) to 21 s (12 atoms, 180 k-points, spin-polarised, light settings) on 4 vCPUs (AMD EPYC), summing to 2.5 min.", "r²SCAN single point (12 atoms, 216 k-points, spin-polarised, light settings): 10 s on 16 vCPUs (AMD EPYC).", "r²SCAN relaxation (6 atoms, 392 k-points, 5 steps): 13 s on 4 vCPUs (AMD EPYC).", "r²SCAN single point with band energies (6 atoms, 490 k-points, bands at 207 k-points): 11 s on 4 vCPUs (AMD EPYC).", "Together these used 15 vCPU-minutes."]}}